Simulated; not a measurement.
{"property": "capture of carriers at a defect's level", "host": "monoclinic HfO₂", "formula": "HfO2", "space_group": "P2_1/c", "defect": "La on a site of Hf", "symbol": "La_Hf", "level": "(+2/+1)", "series": ["Capture at the levels of La_Hf in monoclinic HfO₂", "Capture at the (+2/+1) level of La_Hf in monoclinic HfO₂, alone and with a neighbouring defect", "Capture at the (+2/+1) level of defects on a site of Hf in monoclinic HfO₂", "Capture at the (+2/+1) level of La on a cation's site, in several hosts"], "method": "Every value is calculated by DFT, and not measured, in our plane-wave PAW DFT code. Each is under its method's name: the screened hybrid HSE06; DD-r²SCAN, which is r²SCAN with a share of 1/ε∞ = 0.22 of unscreened exact exchange; the middle-range hybrid HISS; or plain r²SCAN, whose gap is too narrow. The cell has 144 sites, on r²SCAN's lattice, with one mean-value k-point and smooth cutoffs centred on 510 eV (HSE06 and HISS) and 540 eV (DD-r²SCAN and r²SCAN). Each charge's start came from a search of many sites, shapes and spins in r²SCAN and HSE06, on an earlier build. HSE06 relaxed those starts. To find two states that a downhill path joins, one charge's structure is then given the other charge and relaxed. Each method relaxed both states at those spins, and followed each along the line through the minima, with closed shells kept unpolarised. Lower electronic states were searched for at both minima's structures, and not at the other points. The points take a looser SCF tolerance than the default, which moved a test's energy by under 0.2 meV. Where the carrier leaves its orbital on the defect, the difference of the two curves is extended as a straight line. Levels have Kumagai and Oba's correction (Phys. Rev. B 89, 195205), and count from that method's own band edges. The ions beyond the cell are added, as a second vibration that a point charge displaces, to the relaxation energies, Huang–Rhys factors, light, barriers and cross-sections. Cross-sections follow Alkauskas, Yan and Van de Walle (Phys. Rev. B 90, 075202), on each method's anharmonic curves. All take HSE06's electron–phonon coupling with the bands within 26 meV of the edge, uncorrected for the cell's charge, and a point charge's Sommerfeld factor at HSE06's harmonic mean mass. That analysis is by our own code. There is no spin–orbit coupling, dispersion term, vibrational entropy or narrowing of the gap by vibrations.", "lab_check": {"result": "This kind missed most of the marks that were set before it was compared with measurements. Only its levels passed. The figures are HSE06's, mostly for Si, Ge and GaN, and no gate oxide or silicon nitride was checked.", "levels": "Passed in HSE06 and DD-r²SCAN, and missed in the other two. 55 of 57 were found, and missed by 0.13 eV on average (10% of the gap), and by up to 0.67. DD-r²SCAN's missed by 0.13, HISS's by 0.18 and r²SCAN's by 0.28. Differences within a host missed by 0.14 eV, which is 90% of their mean size, though those over 0.2 eV had the right sign in 93% of pairs. The only three in oxides (Ga₂O₃ and ZnO) were all about 0.4 eV too shallow (34 to 71% of their depth). HSE06's gaps of GaN and AlN are 8% too narrow, and the other hybrids' 5 to 16% too wide. Oxides' gaps may be further off.", "relaxation_energies": "Missed. 20 were too large by 0.17 eV on average (53% of the measured mean), as an offset and not a factor, and the other hybrids' were larger still. In GaN about 0.07 eV of that comes from how the measured ones are defined. Changes within a host were good to 28%, and those over 0.1 eV had the right sign in 96% of pairs. Ten phonon energies were 37% too low, largely as they leave out the ions beyond the cell.", "light": "Missed. All 16 energies were too low, by 0.45 eV on average (17%; DD-r²SCAN's missed by 12% and HISS's by 11%) and by up to 1.3 in ZnO, though changes over 0.2 eV within a host all had the right sign. Ten widths in GaN were within 11% on average, but their order was unreliable.", "cross_sections": "Missed badly. 30 of 44 got a value. The 16 that release under three times their relaxation energy were off by a median factor of 10, and by up to 10⁵. The other 14 were off by a median factor of about 6,000, and by up to 10¹⁰ or more, nearly all too low, as were all 7 at attractive centres.", "barriers": "Missed. The cross-sections' own had a value for only 11, which missed by 0.02 eV on average, or as much as their size. Of the 16 classical barriers on the curves, 8 were under 0.1 eV, and the rest were 0.12 to 2.3 eV. So a high barrier or a small cross-section here doesn't show that the real capture is slow."}, "known_error": "A random sample, of 69 levels of 25 defects, was repeated in HSE06 in a cell about twice as large, at one k-point. In gaps over 2 eV the levels moved by 0.3% of the gap on average, the relaxation energies by 1.5% of their mean and the barriers by 5% of theirs. In narrower gaps those were 1.3%, 7% and 27%, the last mostly in a few cases. Cross-sections typically moved under twofold, but at worst by over 10⁵ (in Ge). By the later, fuller set of those repeats, about one in nine distances between the minima, and one in seven Huang–Rhys factors, moved by 10% or more. Searching 26 crossings in all coordinates changed their barriers by about 20% of their mean, and lowered 5 by over 0.1 eV. In a small cell, VASP's HSE06 repeated 172 sums of the two relaxation energies to 0.3% of their mean in the wider gaps, and to 0.5% in the narrower. In one more it ended in another electronic state, and was 55% higher. A barrier that rests on an extended curve is rough. Searching 61 defects again, with three times the random moves, found a lower state at 7 of their 183 stable charges (4%).", "definitions": "Q is the mass-weighted distance along the straight line from the higher charge's minimum (x = 0) to the lower's (x = 1). A charge's relaxation energy is its energy at the other's structure above its own minimum. Its phonon energy is from the cell's curvature along Q about that minimum, and its Huang–Rhys factor counts the phonons in its relaxation. A barrier on the curves is the least classical energy at which the two states meet, with the carrier at its band's edge. Tunnelling or a crossing off the line can make a real activation energy far lower, and a repulsive centre's field adds to it. Marcus's is (released − λ)²/4λ, for the mean relaxation energy λ, where the two are within twofold. A capture is inverted if it releases more than the final charge's relaxation energy. Light's energies are vertical ones, between the level and that band's edge. They're given where they lie in the gap and both charges keep the carrier on the defect, and don't show that it glows. A width is at half height, for a Gaussian. It takes one vibration along the line for all those in the cell, and so is narrower than they would give wherever soft and stiff ones both take part. A cross-section is for direct capture by many phonons alone, into one final structure, and is the coefficient over √(3kT/m), with the density-of-states mass. It leaves out capture through excited or hydrogen-like states, other vibrations, Auger capture and light, so a real one can be far larger. The carrier is taken to be in its band, though many oxides trap holes by themselves. A host's atom between the sites, with an empty site beside it, has sometimes just swung aside by about 1 Å, with its bonds whole. A small v is a vacancy.", "notes_with_values_in_HSE06_unless_they_name_another_method": ["In this host HSE06 traps a hole with no defect, about 0.11 eV from its band's edge. So a defect binds one only by as much as its level is deeper than that.", "Some of these results are doubtful; see the notes after them."], "band_gap_eV": {"HSE06": 5.72, "DD-r²SCAN": 6.58, "HISS": 6.58, "r²SCAN": 4.59}, "level_above_valence_band_eV": {"HSE06": 0.23, "DD-r²SCAN": 0.72, "HISS": 0.75}, "distance_between_the_minima_u½Å": {"HSE06": 3.25, "DD-r²SCAN": 3.5, "HISS": 3.66}, "longest_move_of_an_atom_Å": {"HSE06": 0.14, "DD-r²SCAN": 0.15, "HISS": 0.16}, "part_of_each_relaxation_energy_from_ions_beyond_the_cell_eV": 0.28, "states": [{"charge": 2, "net_spin_μB": 3, "structure_in_HSE06": "One La lies on a 7-fold site of Hf, with 7 O at 2.33 to 2.42 Å.", "relaxation_is_a_rough_one_from_an_extended_curve_in": "HSE06, DD-r²SCAN and HISS", "relaxation_energy_eV": {"HSE06": 1.03, "DD-r²SCAN": 1.11, "HISS": 1.35}, "phonon_energy_meV": {"HSE06": 25, "DD-r²SCAN": 26, "HISS": 26}, "Huang_Rhys_factor": {"HSE06": 33.0, "DD-r²SCAN": 36.0, "HISS": 44.0}}, {"charge": 1, "net_spin_μB": 2, "structure_in_HSE06": "One La lies on a 7-fold site of Hf, with 7 O at 2.30 to 2.42 Å.", "relaxation_energy_eV": {"HSE06": 1.26, "DD-r²SCAN": 1.38, "HISS": 1.48}, "phonon_energy_meV": {"HSE06": 29, "DD-r²SCAN": 28, "HISS": 28}, "Huang_Rhys_factor": {"HSE06": 38.0, "DD-r²SCAN": 42.0, "HISS": 46.0}}], "electron_capture": {"reaction": "La_Hf(+2) + e⁻ → La_Hf(+1)", "centre": "attractive", "energy_released_eV": {"HSE06": 5.49, "DD-r²SCAN": 5.86, "HISS": 5.83}, "barrier_rests_on_an_extended_curve_in": "HSE06, DD-r²SCAN and HISS", "barrier_on_the_curves_eV": {"HSE06": "over 2.5", "DD-r²SCAN": "over 2.5", "HISS": "over 2.5"}, "Marcus's_barrier_eV": {"HSE06": "over 2.5", "DD-r²SCAN": "over 2.5", "HISS": "over 2.5"}, "emitted_light_eV": {"HSE06": 4.23, "DD-r²SCAN": 4.48, "HISS": 4.35}, "its_width_at_0_K_eV": {"HSE06": 0.54, "DD-r²SCAN": 0.54, "HISS": 0.55}, "doubts_on_the_cross_section": "In HSE06 the capture releases over three times its relaxation energy, where one vibration gives far too little, and other routes usually take over. An attractive centre often captures much faster through its hydrogen-like states.", "direct_multiphonon_cross_section_at_300_K_cm²": {"HSE06": "under 1e-24", "DD-r²SCAN": "under 1e-24", "HISS": "under 1e-24"}, "in_HSE06": {"coupling_eV_per_u½Å": 0.016, "coupling_taken_at": "La_Hf(+2)", "Sommerfeld_factor_at_300_K": 21.0}}, "hole_capture": {"reaction": "La_Hf(+1) + h⁺ → La_Hf(+2)", "centre": "repulsive", "energy_released_eV": {"HSE06": 0.23, "DD-r²SCAN": 0.72, "HISS": 0.75}, "barrier_rests_on_an_extended_curve_in": "HSE06, DD-r²SCAN and HISS", "barrier_on_the_curves_eV": {"DD-r²SCAN": 0.04, "HISS": 0.08}, "Marcus's_barrier_eV": {"HSE06": 0.18, "DD-r²SCAN": 0.06, "HISS": 0.08}, "absorbed_light_that_frees_the_carrier_eV": {"HSE06": 1.49, "DD-r²SCAN": 2.1, "HISS": 2.23}, "direct_multiphonon_cross_section_at_300_K_cm²": {"HSE06": 2.9e-19, "DD-r²SCAN": 5.1e-17, "HISS": 1.4e-17}, "its_range_among_the_hybrids_in_decades": 2.2, "in_HSE06": {"coupling_eV_per_u½Å": 0.06, "coupling_taken_at": "La_Hf(+2)", "Sommerfeld_factor_at_300_K": 0.0014, "coefficient_at_300_K_cm³_per_s": 1.9e-12, "cross_section_cm²": {"150 K": 1.4e-21, "450 K": 3.3e-18}, "its_activation_energy_near_300_K_eV": 0.17}}, "agreement_between_methods": {"the_level_lies": {"in the gap's lower half": "HSE06, DD-r²SCAN and HISS"}, "the_lower_barrier_on_the_curves_is": {"the hole's": "HSE06, DD-r²SCAN and HISS"}, "the_electron's_capture_is": {"inverted": "HSE06, DD-r²SCAN and HISS"}, "the_hole's_capture_is": {"not inverted": "HSE06, DD-r²SCAN and HISS"}, "range_of_λ_among_the_hybrids_as_percent_of_its_mean": 21}, "atoms_in_HSE06": {"orbital_that_takes_the_carrier": "By Löwdin's projections at x = 0.5 and one k-point, which can make like atoms differ, it has 56% on O9 (mostly p), 6% on O12 (mostly p), 5% on O4 (mostly p) and 5% on O11 (mostly p), and 15% on the half of the atoms that is furthest from the defect.", "bonds_and_near_distances_that_change_most_Å_from_+2_to_+1": ["Hf2–O9 2.202 → 2.066", "O10–Hf2 2.141 → 2.276", "Hf1–O9 2.287 → 2.155", "O9–Hf3 2.133 → 2.016", "Hf3–O14 2.089 → 2.171", "Hf3–O13 2.156 → 2.237"], "columns": "atom | place at x = 0, in Å from the defect's middle | move to x = 1, in Å | moments at x = 0 and 1, in μB | Bader charges likewise", "nearest_atoms": ["La1 | 0.00 0.00 0.00 | 0.00 -0.02 0.01 | 0.07 0.07 | 2.21 2.20", "O1 | 2.10 0.93 0.43 | 0.00 0.01 0.00 | 0.45 0.46 | -1.07 -1.07", "O2 | 1.01 -2.07 -0.48 | -0.01 -0.01 0.00 | 0.50 0.48 | -1.03 -1.04", "O3 | 0.69 -0.77 2.12 | 0.00 0.00 0.03 | 0.01 0.01 | -1.34 -1.34", "O4 | -1.00 1.49 -1.53 | 0.11 -0.01 0.05 | 0.05 0.00 | -1.37 -1.39", "O5 | -1.29 1.53 1.29 | 0.00 -0.01 0.00 | 0.01 0.01 | -1.39 -1.39", "O6 | -1.23 -1.25 -1.66 | -0.03 0.02 0.01 | 0.01 0.01 | -1.39 -1.40", "O7 | -1.73 -1.28 1.10 | 0.00 -0.01 0.01 | 0.01 0.01 | -1.39 -1.39", "Hf1 | -2.40 2.54 -0.31 | 0.00 -0.05 -0.07 | 0.00 0.00 | 2.77 2.77", "Hf2 | -1.84 0.20 -3.05 | -0.08 0.11 0.05 | 0.00 0.00 | 2.77 2.77", "O8 | -3.52 0.97 0.32 | 0.00 -0.02 0.03 | 0.03 0.00 | -1.34 -1.36", "O9 | -3.25 1.71 -2.26 | 0.08 0.08 0.00 | 0.75 0.00 | -0.85 -1.35", "O10 | -0.80 -1.26 -4.22 | 0.00 0.00 0.01 | 0.00 0.00 | -1.40 -1.40", "O11 | -3.63 -0.75 -3.23 | 0.00 -0.04 -0.03 | 0.04 0.00 | -1.34 -1.36", "Hf3 | -4.94 2.97 -2.56 | 0.12 -0.07 0.01 | 0.01 0.00 | 2.76 2.77", "O12 | -3.60 4.34 -3.30 | -0.02 0.07 0.00 | 0.04 0.01 | -1.34 -1.36", "O13 | -5.98 3.96 -4.17 | 0.02 -0.02 0.00 | 0.00 0.00 | -1.40 -1.40", "O14 | -6.42 4.05 -1.56 | 0.03 -0.02 0.00 | 0.00 0.00 | -1.40 -1.41"]}, "curves_in_HSE06": {"columns": "x | Q in u½Å | the cell's energy in eV above its own minimum, of La_Hf(+2) | of La_Hf(+1). Brackets mark a point that the curve leaves out, as one charge's electrons are changing their state there or before it, and a dash one that wasn't obtained.", "points": ["-1.72 | -5.60 | 2.602 | –", "-1.27 | -4.14 | 1.403 | –", "-0.84 | -2.74 | 0.607 | –", "-0.43 | -1.40 | 0.156 | (1.289)", "0.00 | 0.00 | 0.000 | 0.980", "0.25 | 0.81 | 0.048 | 0.560", "0.50 | 1.63 | 0.178 | 0.253", "0.75 | 2.44 | (0.340) | 0.064", "1.00 | 3.25 | (0.413) | 0.000", "1.37 | 4.46 | (0.556) | 0.147", "1.75 | 5.68 | (0.994) | 0.610", "2.12 | 6.89 | (1.765) | 1.411", "2.50 | 8.13 | (2.935) | 2.613"]}, "host_crystal": {"primitive_cell_Å": ["5.1136 0.0000 -0.0068", "0.0000 5.1816 0.0000", "-0.8647 0.0000 5.2237"], "supercell_matrix": [[-1, 2, -1], [1, 2, 1], [2, -1, -1]], "nearest_image_Å": 12.4, "means_over_directions_in_r²SCAN": {"optical_permittivity": 4.55, "static_permittivity": 17.6, "mean_longitudinal_optical_phonon_meV": 83}, "masses_of_one_band_and_valley_in_HSE06": {"electron": {"density_of_states": 1.6, "harmonic_mean": 1.3}, "hole": {"density_of_states": 3.1, "harmonic_mean": 2.7}}}, "notes_on_the_results": {"notes_with_values_in_HSE06_unless_they_name_another_method": ["The search for starts, in HSE06 or r²SCAN, met a state well under its own lowest La_Hf(+2), at this charge or another, in which the host had rearranged further or another defect had formed. That state wasn't taken as a start.", "The search for starts, in HSE06 or r²SCAN, met a state well under its own lowest La_Hf(+1), at this charge or another, in which the host had rearranged further or another defect had formed. That state wasn't taken as a start.", "In r²SCAN a carrier spread over the cell on relaxing, so there are no values.", "With no defect, this host traps two holes in HSE06 as an O–O bond, and this level is little deeper than that, if at all. "]}, "run_times": ["HSE06 relaxation and search for lower electronic states in our DFT code, 3 runs (144 atoms): 50 to 53 s each on one H200.", "HSE06 in our DFT code: both charges' relaxations, the points of both curves, and the searches for lower electronic states (144 atoms): 336 s on one H200.", "HSE06 relaxation of the perfect supercell, and band edges in the primitive cell, in our DFT code (144 atoms): 19 s on one H200.", "HSE06 electron–phonon couplings with the band edges in our DFT code (144 atoms): 117 s on one H200.", "DD-r²SCAN in our DFT code: both charges' relaxations, the points of both curves, and the searches for lower electronic states (144 atoms): 448 s on one H200.", "DD-r²SCAN relaxation of the perfect supercell, and band edges in the primitive cell, in our DFT code (144 atoms): 17 s on one H200.", "HISS in our DFT code: both charges' relaxations, the points of both curves, and the searches for lower electronic states (144 atoms): 534 s on one H200.", "HISS relaxation of the perfect supercell, and band edges in the primitive cell, in our DFT code (144 atoms): 49 s on one H200.", "r²SCAN in our DFT code: both charges' relaxations, the points of both curves, and the searches for lower electronic states (144 atoms): 1,120 s on 32 vCPUs (AMD EPYC).", "r²SCAN relaxation of the perfect supercell, and band edges in the primitive cell, in our DFT code (144 atoms): 20 s on 32 vCPUs (AMD EPYC)."]}